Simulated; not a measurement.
{"formula": "Na4YPu3S8", "space_group": "R-3m", "property": "refractive index and optical absorption", "method": {"name": "r²SCAN by independent particles, moved to HSE06's gap, without excitons, local fields, phonons or spin–orbit coupling", "program": "dft", "known_error": "We have no test on magnets, and in our tests on 54 other crystals with direct gaps over 1.2 eV, it missed the refractive index measured below the gap by 3% on average."}, "notes": ["Spin–orbit coupling, which is left out, splits a partly filled f shell, and may change the gap and this spectrum markedly.", "The onsets share the error of HSE06's gap. We have no test on such magnets, and in our tests on four magnetic dioxides of actinides HSE06 missed the measured gap by 0.3 eV on average.", "Coordinates of k are in the reciprocal axes of the conventional cell.", "The remaining notes are on the crystal's structure and ground state.", "A partly filled 5f shell has several states in r²SCAN, and a calculation can end in one that is up to 0.1 eV per atom above the lowest, with another gap and another ranking of the magnetic orders.", "r²SCAN puts the filled 5f levels of plutonium too high and the empty ones too low, so the real gap may be much wider than r²SCAN's.", "With spin–orbit coupling a gap in r²SCAN is usually too narrow, so it needn't be nearer the real one than the gap without.", "r²SCAN can choose the wrong magnetic order, or give one to a crystal that really has none."], "caution": "Some of these results are doubtful; see the notes after them.", "values": {"refractive_index_at_long_wavelengths": 2.26, "electronic_permittivity": 5.11, "refractive_index_at_589_nm": 2.46, "refractive_index_at_589_nm_by_polarisation": {"across c": 2.58, "along c": 2.18}, "birefringence_at_long_wavelengths": 0.25, "birefringence_at_589_nm": 0.399, "abbe_number": null, "onset_of_direct_absorption_at_1_per_μm_eV": 2.34, "onset_above_band_gap_eV": 0.01, "onset_of_direct_absorption_at_10_per_μm_eV": 2.9, "direct_absorption_at_589_nm_per_μm": 0, "efficiency_of_an_ideal_solar_cell_0.5_μm_thick_by_direct_absorption_percent": 15.4}, "structure": {"cell": {"a": 8.119, "c": 19.796}, "sites": [["Na", "3a", 0, 0, 0], ["Na", "9e", 0.5, 0, 0], ["Y", "3b", 0, 0, 0.5], ["Pu", "9d", 0.5, 0, 0.5], ["S", "6c", 0, 0, 0.2441], ["S", "18h", 0.1644, 0.8356, 0.5765]], "relaxed_in": "r²SCAN", "starting_structure": "a calculated one from the Alexandria database"}, "ground_state": {"method": "r²SCAN", "program": "dft", "energy_above_hull_meV_per_atom": 0, "magnetic_order": "ferromagnetic", "kind_of_order_is_decided_in_this_method": false}, "notes_on_the_results": {"notes": ["Every transition is moved up by 1.55 eV, which makes the least direct gap 2.34 eV, as in HSE06. That is also its band gap, to within 0.02 eV. The calculated cell is nearly 4 copies of a smaller one, whose bands it folds together, so the least direct gap here may be an indirect gap of that smaller cell.", "The transition across r²SCAN's least direct gap, at a point near k = (0.32, 0, 0.68) in this cell's folded zone, is forbidden or nearly so: its Kane energy 2|p|²/m is under 0.01 eV. No transition at that point up to 3.0 eV higher has a mean Kane energy of 1 eV.", "The polarisations' onsets lie close together: their spread, from where one reaches 1 per μm to where all do, is 0.02 eV.", "Up to 9 eV, the mean ε₂, smoothed by 0.1 eV, has peaks of 3.7 at 3.2 eV, 2.3 at 4.7 eV and 5.2 at 6.2 eV.", "The mean index rises by 0.0357 from 656 to 486 nm, for an Abbe number of 40.8, which doesn't count, since the crystal absorbs at or near those wavelengths.", "Sunlight (AM1.5G) offers 8.4 mA/cm² above the band gap of 2.33 eV, of which a film 500 nm thick on a mirror, with no reflection at its front, absorbs 8.2. With only the radiative loss of a perfect absorber with that gap, a film's efficiency would be 15.4%. That is as uncertain as the absorption near the edge.", "The shift exceeds the gap that it corrects, so the strength of the absorption near the edge is uncertain. Where that absorption is strong, the index is uncertain too, even at long wavelengths. In a magnet one shift for all transitions is crude, and those within an ion's own shell, which colour many such crystals, are missing. With Pu, spin–orbit coupling could lower the edge by anything from almost nothing to about 1.2 eV, and no value from this spectrum is corrected for that. If p, d or f levels of Pu form a band edge, spin–orbit coupling mixes them, which can brighten a weak or forbidden transition, though not one that parity forbids. r²SCAN misplaces the f levels of Pu, so the transitions from or to them are unreliable.", "The remaining notes are on the crystal's structure and ground state.", "The ground state's moments on plutonium are the spins alone, without the orbital moments that spin–orbit coupling brings. The real moments on plutonium, and their order, may be quite different, or they may vanish.", "The magnetic order is undecided, since the lowest states are too close to rank with confidence."]}, "run_times": {"this_property": ["HSE06 single point with band energies, 2 runs (16 atoms, 3×3×3 k-mesh, bands at 8 k-points, spin-polarised): 7.0 min each on 16 vCPUs (Intel Xeon).", "PBEsol+U single point, 2 runs (16 atoms, 9 k-points, spin-polarised): 7 to 16 s each on 4 vCPUs (AMD EPYC).", "PBEsol+U search for the lowest filling of the orbitals (16 atoms, 9 k-points, spin-polarised, light settings): 74 s on 4 vCPUs (Intel Xeon).", "r²SCAN single point with independent-particle optics, 2 runs (16 atoms, 128 k-points, spin-polarised): 72 s (1 k-point for the optics, 65 empty bands) and 16 min (111 empty bands, k·p interpolation between the k-points) on 16 vCPUs (Intel Xeon).", "Together these used 8.4 vCPU-hours."]}}